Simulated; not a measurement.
{"formula": "C2H5Cl", "space_group": "P2_1/c", "property": "refractive index and optical absorption", "method": {"name": "r²SCAN+rVV10 by independent particles, moved to HSE06's gap, without excitons, local fields, phonons or spin–orbit coupling", "program": "dft", "known_error": "In our tests on three crystals of molecules or rare-gas atoms the refractive index was 6 to 9% too high, partly because their relaxed cells are denser than the measured ones."}, "notes": ["Local fields, which are strong in a molecule or a molecular ion, would lower the index most along its bonds, and can halve the birefringence.", "The onsets rest on HSE06's gap, which is too narrow in such crystals, and leave out excitons, which lower a real edge and so take back much of that error, or reverse it. In our two tests, that gap lay 0.3 and 0.4 eV above the measured edge of absorption.", "Coordinates of k are in the reciprocal axes of the conventional cell.", "The remaining notes are on the crystal's structure and ground state.", "In a crystal of molecules, the gap in r²SCAN+rVV10 was typically 35 to 45% narrower than by G₀W₀ in our tests."], "values": {"refractive_index_at_long_wavelengths": 1.58, "electronic_permittivity": 2.5, "refractive_index_at_589_nm": 1.59, "refractive_index_at_589_nm_by_polarisation": {"at 55° from c": 1.54, "along b": 1.58, "at 22° from a": 1.66}, "birefringence_at_long_wavelengths": 0.109, "birefringence_at_589_nm": 0.115, "abbe_number": 64, "onset_of_direct_absorption_at_1_per_μm_eV": 7.48, "onset_above_band_gap_eV": 0.29, "onset_of_direct_absorption_at_10_per_μm_eV": 8.46, "direct_absorption_at_589_nm_per_μm": 0, "efficiency_of_an_ideal_solar_cell_0.5_μm_thick_by_direct_absorption_percent": 0.0}, "structure": {"cell": {"a": 5.221, "b": 9.58, "c": 7.629, "beta": 123.09}, "sites": [["C", "4e", 0.0109, 0.2447, 0.1648], ["C", "4e", 0.2017, 0.1323, 0.7912], ["H", "4e", 0.0638, 0.0473, 0.7915], ["H", "4e", 0.1017, 0.7019, 0.2613], ["H", "4e", 0.1646, 0.7241, 0.9943], ["H", "4e", 0.152, 0.1629, 0.1598], ["H", "4e", 0.3777, 0.1604, 0.9513], ["Cl", "4e", 0.4059, 0.059, 0.6814]], "relaxed_in": "r²SCAN+rVV10", "starting_structure": "a measured one from the Crystallography Open Database"}, "ground_state": {"method": "r²SCAN+rVV10", "program": "dft", "energy_above_hull_meV_per_atom": 45, "magnetic_order": "none"}, "notes_on_the_results": {"notes": ["Every transition is moved up by 1.18 eV, which makes the least direct gap 7.22 eV, as in HSE06. The band gap in HSE06 is 7.19 eV, and without phonons nothing is absorbed between the two.", "The transition across r²SCAN+rVV10's least direct gap, at the zone-boundary point k = (0.5, 0, 0), is forbidden or nearly so: its Kane energy 2|p|²/m is under 0.01 eV. The first transition at that point whose mean Kane energy is 1 eV or more lies 1.94 eV higher.", "Some polarisation reaches 1 per μm at 7.32 eV, and at 7.53 eV all of them do, a spread of 0.21 eV. The first polarisation lies along b and the last along b, 0° apart. In between, the strongest absorption falls back to 1.2 per μm, at 7.44 eV.", "Up to 14 eV, the mean ε₂, smoothed by 0.1 eV, has peaks of 3.4 at 9.5 eV, 3.6 at 11.7 eV and 3.7 at 12.5 eV.", "The remaining notes are on the crystal's structure and ground state.", "Its volume ends 10% smaller than in the measured structure from which it began. The calculation leaves out thermal and zero-point expansion."]}, "run_times": {"this_property": ["HSE06 single point with band energies (32 atoms, 18 k-points, bands at 7 k-points): 15 s on 16 vCPUs (Intel Xeon).", "r²SCAN+rVV10 single point with independent-particle optics (32 atoms, 60 k-points, 30-point k-mesh for the optics, 123 bands, k·p interpolation between the k-points): 32 s on 16 vCPUs (Intel Xeon).", "r²SCAN+rVV10 single point with independent-particle optics (32 atoms, 60 k-points, 1 k-point for the optics, 57 empty bands): 10 s on 16 vCPUs (Intel Xeon).", "Together these used 15 vCPU-minutes."]}}